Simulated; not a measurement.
{"formula": "MgHfRh2", "space_group": "P4/mmm", "property": "relaxed structure and formation energy", "method": {"name": "r²SCAN", "program": "dft", "known_error": "On alloys and other crystals with few anions or none in our tests, it missed measured formation enthalpies by 0.05 eV per atom and volumes by 1.5% on average. Its competing phases and elements may have used any of our builds. Put on one zero, their energies agreed within 0.13 meV per atom in nine of ten, but about one magnetic run in fifty ended in another state."}, "notes": ["A learned potential took the relaxation's first steps, and DFT finished it. No distortion of lower symmetry was looked for, except any that an order of spins or orbitals brings, so the crystal may be unstable against one.", "The values with spin–orbit coupling rest on a further run, with no atom moved. All the others leave it out.", "The hull is built from a list of measured and predicted phases of these elements, in the same method. Most of those were relaxed by a learned potential and then loosely by DFT, which in a few left the potential's cell as it was.", "In our tests the cohesive energies of 22 transition metals missed by 0.4 eV per atom on average, and a compound carries its elements' errors in proportion.", "The states at the Fermi level are averaged over about 0.1 eV.", "The formation energy is relative to hcp Mg, hcp Hf and fcc Rh."], "structure": {"cell": {"a": 4.403, "c": 3.267}, "sites": [["Mg", "1a", 0, 0, 0], ["Hf", "1c", 0.5, 0.5, 0], ["Rh", "2e", 0, 0.5, 0.5]], "relaxed_in": "r²SCAN", "before_relaxation": {"source": "a calculated one from the Open Quantum Materials Database", "space_group": "P4/mmm", "cell": {"a": 4.417, "c": 3.288}, "sites": [["Mg", "1a", 0, 0, 0], ["Hf", "1c", 0.5, 0.5, 0], ["Rh", "2e", 0, 0.5, 0.5]]}}, "values": {"formation_energy_eV_per_atom": -0.885, "energy_above_hull_meV_per_atom": 21, "cohesive_energy_eV_per_atom": 5.62, "band_gap_eV": 0.0, "states_at_fermi_level_per_eV_per_atom": 0.12, "unenhanced_sommerfeld_coefficient_mJ_per_K2_per_mol_of_atoms": 0.28, "density_g_per_cm3": 10.71, "volume_Å3_per_atom": 15.83, "magnetic_order": "none", "formation_energy_with_spin_orbit_eV_per_atom": -0.888, "band_gap_with_spin_orbit_eV": 0.0, "states_at_fermi_level_with_spin_orbit_per_eV_per_atom": 0.12, "dimensions_of_bonding": 3, "is_polar": false, "nearest_neighbours_Å": {"Hf–Rh": 2.74, "Mg–Rh": 2.74}, "neighbours": {"Mg": "8 Rh at 2.74 Å and 4 Hf at 3.11 Å", "Hf": "8 Rh at 2.74 Å, 4 Mg at 3.11 Å and 2 Hf at 3.27 Å", "Rh": "4 Mg at 2.74 Å, 4 Hf at 2.74 Å and 4 Rh at 3.11 Å"}, "shortest_distances_of_other_pairs_Å": {"Mg–Mg": 3.27}, "lowest_mixture_of_other_formulas": [{"formula": "MgHf2Rh3", "space_group": "P4/mmm", "share_of_atoms": 0.5, "formation_energy_eV_per_atom": -0.895, "structure_is_from": "Alexandria"}, {"formula": "Mg2HfRh3", "space_group": "P-3m1", "share_of_atoms": 0.5, "formation_energy_eV_per_atom": -0.805, "structure_is_by_analogy": true}], "energy_above_that_mixture_meV_per_atom": -35}, "notes_on_the_results": {"notes": ["The crystal lies 21 meV per atom above another structure of this formula, one from the Materials Project in space group Fm-3m. That structure has a formation energy of −0.906 eV per atom and 15.8 Å³ per atom, and is listed with 4 atoms in its primitive cell. On its own mesh of k-points, that structure's gap is zero in r²SCAN.", "No lower state came from starting with parallel spins.", "Its electrons could fill whole bands, but these overlap the next by at least 1.23 eV."]}, "run_times": {"relaxation_and_ground_state": ["The learned potential PET-MAD, first guess at the structure, which DFT may not use (4 atoms): 15 s on 4 vCPUs (AMD EPYC).", "r²SCAN single point, 4 runs (4 atoms): from 7 s (504 k-points, light settings) to 12 s (175 k-points, spin-polarised) on 4 vCPUs (Intel Xeon), summing to 34 s.", "r²SCAN relaxation (4 atoms, 588 k-points, 4 steps): 12 s on 4 vCPUs (Intel Xeon).", "r²SCAN relaxation (4 atoms, 3,240 k-points, 4 steps): 5 s on 16 vCPUs (AMD EPYC).", "r²SCAN single point with band energies (4 atoms, 686 k-points, bands at 312 k-points): 13 s on 4 vCPUs (Intel Xeon).", "r²SCAN single point with density of states (4 atoms, 2,662 k-points): 37 s on 4 vCPUs (Intel Xeon).", "r²SCAN+SOC single point with density of states (4 atoms, 2,662 k-points): 30 s on 16 vCPUs (Intel Xeon).", "Together these used 17 vCPU-minutes."]}}